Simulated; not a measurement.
{"formula": "Th2Ru2Tl", "space_group": "Cmmm", "property": "Mössbauer parameters", "of": {"nucleus": "99Ru"}, "method": {"name": "r²SCAN", "program": "dft", "known_error": "In our tests its isomer shifts missed 11 measured ones by 0.06 mm/s on average, of a range of 1.9."}, "notes": ["The parameters are for atoms at rest. Velocities are for the γ ray of 89.4 keV. The coupling is eQVzz, for the excited level's tabulated quadrupole moment Q of +231 mb (Stone, IAEA, INDC(NDS)-0833, 2021).", "The isomer shift is against Ru metal, from the density at the nucleus by a straight line that is fitted to the measured shifts of 11 sites. Four of those are complex ions, which we calculated in salts of our own choice. We haven't compared this nucleus's calculated couplings with measured ones.", "Spin–orbit coupling is left out, which can move the gradients at and beside Th and Tl. In our tests it moved some heavy elements' by next to nothing, and Bi's in Bi₂Se₃ by over half."], "values": {"sites": {"Ru": {"isomer_shift_mm_per_s": -0.15, "quadrupole_coupling_mm_per_s": -1.02, "Vzz_1e21_V_per_m2": -13.1, "asymmetry": 0.24, "Vzz_axis": "along b (towards a neighbouring Tl)"}}}, "structure": {"cell": {"a": 3.964, "b": 15.739, "c": 3.837}, "sites": [["Th", "4i", 0, 0.1497, 0], ["Ru", "4j", 0, 0.3237, 0.5], ["Tl", "2c", 0.5, 0, 0.5]], "relaxed_in": "r²SCAN", "starting_structure": "a calculated one from the Alexandria database"}, "ground_state": {"method": "r²SCAN", "program": "dft", "energy_above_hull_meV_per_atom": 0, "magnetic_order": "none"}, "notes_on_the_results": {"notes": ["By Löwdin's projections, Ru's d orbitals hold 7.47 electrons, and dxy + dx²−y² − (dxz + dyz)/2 − dz² is +0.15, with z along the axis of Vzz. These counts move charge from anions to cations, so they compare only between sites with like neighbours, and to about 0.03 electron. A positive imbalance makes Vzz more positive, but uneven p orbitals, which aren't counted, often outweigh it."]}, "run_times": {"this_property": ["r²SCAN single point with electric field gradients (5 atoms, 3,234 k-points): 21 s on 16 vCPUs (Intel Xeon).", "r²SCAN single point with electric field gradients (5 atoms, 1,584 k-points): 41 s on 4 vCPUs (Intel Xeon).", "r²SCAN single point (5 atoms, 800 k-points): 30 s on 4 vCPUs (Intel Xeon).", "Together these used 10 vCPU-minutes."]}}